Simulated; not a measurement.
{"formula": "ZrNi2Au", "space_group": "I-4m2", "property": "plasma frequency and Fermi velocity", "method": {"name": "r²SCAN", "program": "The DFT code and BoltzTraP2 26.3.1", "known_error": "In our tests on 28 metals, its plasma frequencies missed the measured ones by 13% in the median and were mostly too high, most of all in the magnets Fe and FeSn, at 1.7 and 2.6 times the measured."}, "notes": ["BoltzTraP2 interpolated the bands from 330 irreducible k-points. The sums over the Fermi surface are at 300 K, without spin–orbit coupling. The plasma frequency is Drude's, unscreened. All electrons are taken to have one mean free path λ, which isn't calculated. Correlations that make electrons heavier are left out."], "values": {"plasma_frequency_eV": 4.2, "rms_fermi_velocity_1e5_m_per_s": 5.77, "resistivity_times_mean_free_path_1e-16_ohm_m2": 16.7, "lowest_plasma_frequency_eV": 3.36, "highest_plasma_frequency_eV": 4.56, "resistivity_times_mean_free_path_along_best_axis_1e-16_ohm_m2": 14.0, "resistivity_times_mean_free_path_along_worst_axis_1e-16_ohm_m2": 26.7}, "structure": {"cell": {"a": 3.764, "c": 8.264}, "sites": [["Zr", "2a", 0, 0, 0], ["Ni", "2b", 0, 0, 0.5], ["Ni", "2c", 0, 0.5, 0.25], ["Au", "2d", 0, 0.5, 0.75]], "relaxed_in": "r²SCAN", "starting_structure": "a calculated one from the Alexandria database"}, "ground_state": {"method": "r²SCAN", "program": "dft", "energy_above_hull_meV_per_atom": 79, "magnetic_order": "none"}, "notes_on_the_results": {"notes": ["The plasma frequency is 4.56 eV in the ab plane and 3.36 along c, with a root mean square of 4.20. On their own k-mesh, these sums have 0.30 states per eV and atom at the Fermi level.", "The resistivity times λ is 14.0 × 10⁻¹⁶ Ω m² in the ab plane and 26.7 along c, with a harmonic mean of 16.7."]}, "run_times": {"this_property": ["r²SCAN single point with band energies, 3 runs (4 atoms, 864 k-points): from 7 s (bands at 114 k-points) to 18 s (bands at 320 k-points) on 4 vCPUs (AMD EPYC), summing to 42 s.", "BoltzTraP2, band interpolation and Boltzmann transport, 2 runs (4 atoms, 3 bands): 6 s (330 irreducible k-points) and 7 s (114 irreducible k-points) on 4 vCPUs (AMD EPYC).", "Together these used 3.7 vCPU-minutes."]}}